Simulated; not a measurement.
{"reaction": "ZrCl3(hmds) → ZrCl3 + hmds", "what": "Loss of hmds from (bis(trimethylsilyl)amido)trichlorozirconium as a radical, in the gas", "ligands": {"hmds": "bis(trimethylsilyl)amido"}, "about": "Each species is calculated as one uncharged molecule in vacuum, in its lowest form found, whatever its form in a real solid, liquid or vapour. Molecules are chosen to fill series, and some have never been made.", "series": ["Loss of hmds from MCl3(hmds) as a radical, in the gas", "Loss of X from ZrCl3X as a radical, in the gas", "Loss of hmds from Zr(hmds)Z3 as a radical, in the gas"], "method": {"program": "The DFT code, in Gaussian basis sets, with all electrons and scalar relativity (X2C).", "structures": "Shapes, conformers and spins were searched with the learned potential OrbMol-v2. The lowest few of each spin were then relaxed in PBE0-D3(BJ), which also gave the harmonic vibrations. That used x2c-TZVPPall on C and H, and the energies' basis on other atoms.", "energies": "Single points on those structures, each with a search for lower electronic states, in x2c-TZVPPall (quadruple zeta from K on) with added diffuse functions, and with no counterpoise correction. Open shells are unrestricted, and so is a singlet where that lowers it. Each species has the spin that is lowest in ωB97M-V, which is the main method. ωB97M(2) is a double hybrid. Its second-order term can fail badly for a partly filled d shell, above all in the first row.", "CCSD(T)": "On restricted Hartree–Fock orbitals, in x2c-TZVPPall, plus MP2's change on going to x2c-QZVPPall with added diffuse functions. Hf to Hg instead have cc-pwCVTZ-PP and cc-pwCVQZ-PP, with core potentials. The valence is correlated, with any shells just under it, and the rest is frozen. It isn't extrapolated to a complete basis.", "thermal_terms": "An ideal gas at 1 bar, of rigid rotors with PBE0-D3(BJ)'s unscaled harmonic vibrations. The entropy of modes under about 100 cm⁻¹ is damped by Grimme's formula. Only one conformer counts, so entropies and free energies of floppy molecules are rough. All the methods share these terms, and the spin–orbit shift.", "charges_and_bond_orders": "Intrinsic charges and spin populations come from the DFT code's own form of intrinsic atomic orbitals, and bond orders are Wiberg–Mayer indices in similar orbitals.", "spin_orbit_coupling": "Its shift is that of self-consistent two-component PBE0, in a triple-zeta basis with spin–orbit core potentials on heavy atoms. A light degenerate radical has its first-order lowering instead, and a free F, Cl or Br atom has its hydride's shift plus that lowering (an atom's from the DFT code's built-in PBE atom)."}, "check_against_measurements": "This reaction counts as unchecked, as the check had too few cases like it. On 30 measured transition metals' bond enthalpies (nearly all to F, Cl or methyl, and none of them to Zr or Hf), ωB97M-V is off by a mean of 18 kJ/mol (4.8%), and passes the marks that were set beforehand.", "check_of_the_search": "Of 139 random reactions that were searched again, with 2.5 times the effort and other random starts, 0 of 263 species and 2 of 32 saddles came out over 4 kJ/mol lower. The largest fall in a barrier was 41 kJ/mol (13%). The reaction enthalpies moved by a mean of 0.1 kJ/mol (0.04%). That leaves out 1 whose repeat hadn't ended.", "products_less_reactants": {"enthalpy_at_298_K_kJ_per_mol": {"ωB97M-V": 450.3, "PBE0-D3(BJ)": 444.1, "r²SCAN-D4": 430.6, "ωB97M(2)": 458.6, "CCSD(T)": 460.4}, "agreement": "The 5 values agree on its sign. They span 30 kJ/mol, or 7% of ωB97M-V's.", "its_parts_kJ_per_mol": {"ωB97M-V electronic energy": 459.6, "spin–orbit shift": -0.1, "PBE0-D3(BJ) zero-point energy": -10.8, "heating to 298 K": 1.6}, "PBE0-D3(BJ)_entropy_at_298_K_J_per_mol_K": 213, "ωB97M-V_Gibbs_energy_at_1_bar_kJ_per_mol": {"298 K": 387, "500 K": 343, "700 K": 300}, "D3(BJ)_dispersion's_part_of_PBE0's_value_kJ_per_mol": 39.0}, "the_broken_bond_in_PBE0-D3(BJ)": {"ligand": "hmds", "distances_Å": {"Zr–N": 1.989}, "bond_order": 1.11, "relaxed_force_constant_N_per_m": 309, "ligand's_intrinsic_charge_e": -0.22, "ligand's_Bader_charge_e": -0.48, "electronic_energy_to_part_the_unrelaxed_fragments_kJ_per_mol": 499, "their_relaxation_afterwards_kJ_per_mol": {"the rest": -30, "the ligand": -17}}, "ceilings_on_the_rate": {"method": "A rough ceiling, as no path was searched: the equilibrium constant, times the rate at which the two products would rejoin if every collision of hard spheres 5 Å across did so, and at most kT/h. A barrier to rejoining, a change of spin or the need to line up makes the real rate lower, perhaps by powers of ten. It's the forward rate alone, in the high-pressure limit, so a small molecule at a reactor's pressure can be far slower, and a surface far faster. The rates aren't checked against measurements, and an error of 10 kJ/mol changes one 8-fold at 300 °C. The methods share their entropies, whose error can be tenfold too, and isn't in the spread.", "200 °C": {"log10_of_the_rate_per_s": {"ωB97M-V": -28.9, "PBE0-D3(BJ)": -28.2, "r²SCAN-D4": -26.7, "ωB97M(2)": -29.8, "CCSD(T)": -30.0}, "spread_across_methods_in_powers_of_ten": 3.3, "in_ωB97M-V": {"set_by": "the products' parting", "ΔH_kJ_per_mol": 448, "log10_of_the_prefactor_of_exp(−ΔH/RT)_per_s": 20.6}}, "300 °C": {"log10_of_the_rate_per_s": {"ωB97M-V": -20.2, "PBE0-D3(BJ)": -19.7, "r²SCAN-D4": -18.4, "ωB97M(2)": -21.0, "CCSD(T)": -21.2}, "spread_across_methods_in_powers_of_ten": 2.7, "in_ωB97M-V": {"set_by": "the products' parting", "ΔH_kJ_per_mol": 447, "log10_of_the_prefactor_of_exp(−ΔH/RT)_per_s": 20.5}}, "400 °C": {"log10_of_the_rate_per_s": {"ωB97M-V": -14.2, "PBE0-D3(BJ)": -13.7, "r²SCAN-D4": -12.6, "ωB97M(2)": -14.8, "CCSD(T)": -15.0}, "spread_across_methods_in_powers_of_ten": 2.3, "in_ωB97M-V": {"set_by": "the products' parting", "ΔH_kJ_per_mol": 446, "log10_of_the_prefactor_of_exp(−ΔH/RT)_per_s": 20.4}}}, "species": [{"species": "ZrCl3(hmds)", "name": "(bis(trimethylsilyl)amido)trichlorozirconium", "formula": "C6H18Cl3NSi2Zr", "spin": "singlet", "starts_relaxed": {"by the learned potential": 32, "by DFT, until clearly higher": 2}, "in_PBE0-D3(BJ)": {"bonds_to_the_centre": [{"ligand": "Cl", "count": 2, "distances_Å": {"Zr–Cl": 2.354}, "bond_order": 0.95, "relaxed_force_constant_N_per_m": 214, "ligand's_intrinsic_charge_e": -0.38}, {"ligand": "Cl", "count": 1, "distances_Å": {"Zr–Cl": 2.34}, "bond_order": 1.02, "relaxed_force_constant_N_per_m": 224, "ligand's_intrinsic_charge_e": -0.34}, {"ligand": "hmds", "count": 1, "distances_Å": {"Zr–N": 1.989}, "bond_order": 1.11, "relaxed_force_constant_N_per_m": 309, "ligand's_intrinsic_charge_e": -0.22}], "angles_degrees": {"Cl–Zr–Cl": [105, 106, 115], "Cl–Zr–N": [109, 110, 112]}, "centre's_charge_e": {"intrinsic": 1.31, "Bader": 2.38}, "dipole_moment_D": 4.02, "highest_filled_level_eV": -7.73, "orbital_gap_eV": 5.79, "zero_point_energy_kJ_per_mol": 611.8, "entropy_at_298_K_J_per_mol_K": 658, "strongest_harmonic_infrared_bands_[cm⁻¹,km/mol]": [[401, 148], [869, 264], [885, 500], [897, 514], [1277, 149]], "atoms_Å": "Zr 0.000 0.000 0.000; Cl -2.011 1.210 -0.181; Cl 0.431 -0.904 2.133; Cl 1.724 1.541 -0.358; C 1.374 0.012 -3.649; Si 1.422 -1.524 -2.589; C 1.213 -2.982 -3.745; C 3.055 -1.714 -1.704; N 0.134 -1.435 -1.371; Si -0.995 -2.767 -1.113; C -2.284 -2.241 0.151; C -1.952 -3.195 -2.660; C -0.072 -4.240 -0.429; H 1.580 0.922 -3.085; H 2.123 -0.065 -4.442; H 0.396 0.117 -4.124; H 0.358 -2.857 -4.410; H 2.110 -3.026 -4.369; H 1.122 -3.943 -3.238; H 3.268 -0.866 -1.050; H 3.874 -1.794 -2.423; H 3.055 -2.620 -1.093; H -2.994 -1.519 -0.253; H -1.910 -1.870 1.108; H -2.840 -3.153 0.389; H -1.383 -3.807 -3.359; H -2.847 -3.755 -2.377; H -2.277 -2.290 -3.178; H 0.374 -3.982 0.534; H -0.749 -5.083 -0.274; H 0.729 -4.572 -1.091"}}, {"species": "ZrCl3", "name": "zirconium trichloride", "formula": "Cl3Zr", "spin": "doublet", "⟨S²⟩_in_ωB97M-V": 0.751, "starts_relaxed": {"by the learned potential": 16, "by DFT, until clearly higher": 5}, "in_PBE0-D3(BJ)": {"bonds_to_the_centre": [{"ligand": "Cl", "count": 3, "distances_Å": {"Zr–Cl": 2.327}, "bond_order": 1.03, "relaxed_force_constant_N_per_m": 235, "ligand's_intrinsic_charge_e": -0.36}], "angles_degrees": {"Cl–Zr–Cl": [120]}, "centre's_charge_e": {"intrinsic": 1.07, "Bader": 1.92}, "centre's_intrinsic_spin_population": 1.05, "dipole_moment_D": 0.0, "highest_filled_level_eV": -6.25, "orbital_gap_eV": 3.61, "zero_point_energy_kJ_per_mol": 8.6, "entropy_at_298_K_J_per_mol_K": 342, "strongest_harmonic_infrared_bands_[cm⁻¹,km/mol]": [[423, 245]], "atoms_Å": "Zr 0.000 0.000 0.000; Cl 0.529 -2.262 0.126; Cl -2.108 0.664 -0.728; Cl 1.581 1.598 0.600"}}, {"species": "hmds", "name": "bis(trimethylsilyl)aminyl radical", "formula": "C6H18NSi2", "smiles": "C[Si](C)(C)[N][Si](C)(C)C", "spin": "doublet", "⟨S²⟩_in_ωB97M-V": 0.754}], "run_times": ["search over shapes, conformers and spins, with the learned potential OrbMol-v2, 3 runs (4 to 31 atoms): 11 to 344 s each on 4 vCPUs (AMD EPYC, Intel Xeon).", "PBE0-D3(BJ) relaxations and vibrations, in the DFT code (31 atoms): 647 s on 16 vCPUs (AMD EPYC).", "single points in four functionals, with PBE0's charges and bond orders, in the DFT code (31 atoms): 213 s on 16 vCPUs (AMD EPYC).", "PBE0-D3(BJ) relaxations and vibrations, in the DFT code (4 atoms): 356 s on 4 vCPUs (AMD EPYC).", "single points in four functionals, with PBE0's charges and bond orders, in the DFT code (4 atoms): 59 s on 4 vCPUs (AMD EPYC).", "PBE0-D3(BJ) relaxations and vibrations, in the DFT code (27 atoms): 251 s on 8 vCPUs (AMD EPYC).", "single points in four functionals, with PBE0's charges and bond orders, in the DFT code (27 atoms): 218 s on 8 vCPUs (AMD EPYC).", "PBE0 single points without and with spin–orbit coupling, in the DFT code (31 atoms): 36 s on 16 vCPUs (AMD EPYC).", "CCSD(T) in a triple-zeta basis, and MP2 in a quadruple-zeta one, in the DFT code, 2 runs (27 to 31 atoms): 68 to 80 s each on one H200.", "PBE0 single points without and with spin–orbit coupling, in the DFT code (4 atoms): 27 s on 4 vCPUs (AMD EPYC).", "CCSD(T) in a triple-zeta basis, and MP2 in a quadruple-zeta one, in the DFT code (4 atoms): 82 s on 8 vCPUs (AMD EPYC).", "PBE0 single points without and with spin–orbit coupling, in the DFT code (27 atoms): 136 s on 8 vCPUs (AMD EPYC).", "PBE0-D3(BJ) single points of the two unrelaxed fragments, in the DFT code (27 atoms): 23 s on 8 vCPUs (AMD EPYC)."]}